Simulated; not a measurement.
{"formula": "Mn3Pt", "space_group": "P6_3/mmc", "property": "magnetic ordering temperature, exchange couplings and magnons", "method": {"name": "r²SCAN linear response, with a classical Monte Carlo", "program": "The DFT code and UppASD 6.0.2"}, "notes": ["These values belong to the calculated collinear order, which may well not be the real one, and another order would have others.", "The spins are turned slightly, with all the electrons free to relax, and the energy is mapped on E = −Σ J e·e over pairs of unit vectors, so a positive J favours parallel spins.", "The model leaves out anisotropy, which can hold a collinear order against a small gain.", "The Curie–Weiss temperature is much rougher than an ordering temperature, and can have the wrong sign where couplings compete.", "A coupling's neighbours are the number of such pairs that an atom of its first site has, on average.", "The values leave out spin–orbit coupling.", "The remaining notes are on the crystal's structure and ground state.", "r²SCAN can give a metal moments that are too large, or that the real one lacks, and can choose the wrong order.", "r²SCAN's large moments on Mn made several metals' volumes over 5% too large in our tests."], "caution": "Some of these results are doubtful; see the notes after them.", "structure": {"cell": {"a": 5.465, "c": 4.5}, "sites": [["Mn", "6h", 0.831, 0.662, 0.25], ["Pt", "2c", "1/3", "2/3", 0.25]], "relaxed_in": "r²SCAN", "starting_structure": "a calculated one from the Materials Project"}, "values": {"curie_temperature_K": null, "mean_field_temperature_K": null, "curie_weiss_temperature_K": -1290, "model_keeps_the_order": false, "magnon_bandwidth_meV": null, "mean_spins_with_what_they_induce_μB": {"Mn": 3.94}, "chief_couplings": [{"pair": "Mn–Mn", "distance_Å": 2.69, "neighbours": 0.667, "spins": "parallel", "J_meV": -51.7}, {"pair": "Mn–Mn", "distance_Å": 2.69, "neighbours": 1.33, "spins": "opposed", "J_meV": -27.4}, {"pair": "Mn–Mn", "distance_Å": 2.76, "neighbours": 6, "spins": "67% opposed", "J_meV": {"from": -33.5, "to": -13.7}}, {"pair": "Mn–Mn", "distance_Å": 3.86, "neighbours": 1.33, "spins": "parallel", "J_meV": 19.5}, {"pair": "Mn–Mn", "distance_Å": 3.86, "neighbours": 2.67, "spins": "parallel", "J_meV": 11.6}, {"pair": "Mn–Mn", "distance_Å": 3.91, "neighbours": 2, "spins": "parallel", "J_meV": 19.6}, {"pair": "Mn–Mn", "distance_Å": 4.73, "neighbours": 12, "spins": "67% opposed", "J_meV": {"from": -16.2, "to": -6.0}}, {"pair": "Mn–Mn", "distance_Å": 5.24, "neighbours": 1.33, "spins": "parallel", "J_meV": -18.8}, {"pair": "Mn–Mn", "distance_Å": 5.24, "neighbours": 2.67, "spins": "opposed", "J_meV": -10.4}, {"pair": "Mn–Mn", "distance_Å": 5.47, "neighbours": 2, "spins": "parallel", "J_meV": -23.7}, {"pair": "Mn–Mn", "distance_Å": 5.47, "neighbours": 1.33, "spins": "parallel", "J_meV": 9.0}, {"pair": "Mn–Mn", "distance_Å": 5.47, "neighbours": 2.67, "spins": "parallel", "J_meV": -1.7}]}, "ground_state": {"method": "r²SCAN", "program": "dft", "energy_above_hull_meV_per_atom": null, "magnetic_order": "ferrimagnetic"}, "notes_on_the_results": {"notes": ["In this calculation it is a metal.", "All of one atom's couplings add up to: Mn +154 meV. In such a sum each counts as positive where it favours this order. The model fades them out between 12 and 24 Å, and each sum is of the faded ones, though the chief couplings are given whole. Pairs that the crystal's symmetry relates have different couplings in this order, which no Heisenberg model on a rigid lattice would give. One cause may be that the order strains the cell, so that the pairs' lengths differ from those listed by up to 0.05 Å. The couplings are therefore averaged, and then add up to: Mn +196 meV. In the model, parallel spins lie 264 meV per spin above this order, with the structure held.", "Cooled in UppASD, the model ends in a spiral or canted state, 33 meV per spin below this order. That gain is 25.2% of the cooled state's energy. In that state the Mn–Mn pairs at 2.76 Å that are parallel in this order have a mean cosine of −0.50, and the Mn–Mn pairs at 4.73 Å that are parallel in this order have a mean cosine of −0.50. That is for the averaged couplings. With those that were calculated, a small turn lowers this order's energy markedly, so a canted state or another order may lie lower.", "In a classical Monte Carlo (UppASD) the cooled state orders at 711 K, against 1010 K in mean field. Since that state isn't the collinear order that was calculated, neither of its temperatures is given as a value. Couplings from small turns may not hold so far from the calculated order, so they suggest only that turning some spins would lower it. In a ferrimagnet the Curie–Weiss temperature describes only the susceptibility far above the transition, and says little about the transition itself.", "The response is on a k-mesh of 891 points, with a smearing of 0.1 eV.", "A metal's distant couplings converge slowly. In our test on 142 metals of up to 16 atoms, by the force theorem, a k-mesh 1.5 times as fine, with the couplings faded out by 36 Å, changed the mean-field temperature by a median 1%. It changed those stiffnesses and magnon speeds that we would give as values by a median 3%, and one in ten by over 14%, and it reversed the order's stability against small turns in 9 of the metals.", "The remaining notes are on the crystal's structure and ground state.", "The energy above the hull isn't given, since it didn't pass our checks.", "A non-collinear magnetic order, of which none was calculated, is likely to be lower.", "In its magnetic order, a distortion shifts atoms by up to 0.03 Å, which is averaged out in the structure that is given."]}, "run_times": {"this_property": ["r²SCAN single point (8 atoms, 120 k-points, spin-polarised, light settings): 9 s on 4 vCPUs (AMD EPYC).", "r²SCAN single point with exchange couplings (8 atoms, 891 k-points, spin-polarised): 38 min on 8 vCPUs (Intel Xeon).", "UppASD, classical Heisenberg Monte Carlo temperature scan with the model's ground state (6 spins and 9,000 couplings per cell, supercells of some thousands of spins): 12 min on 4 vCPUs (AMD EPYC).", "Together these used 5.9 vCPU-hours."]}}